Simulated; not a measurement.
{"formula": "SrZnCoF6", "space_group": "P-31c", "property": "Bader charges", "method": {"name": "r²SCAN+U (U = 2.3 eV on Co), with Bader's analysis of the density", "program": "our DFT code", "known_error": "In our tests on over 100 crystals, our DFT code's and VASP's mean charges of an element differed by 0.01 e in the median, and by about 0.3 e at most, in perchlorates, where our DFT code's match a calculation with all the electrons."}, "notes": ["A Bader charge is not an oxidation state: in a salt it's usually smaller, and in an alloy it also counts how the atoms share the space.", "Our own script averages the atoms' charges, and gives any maximum of the density on a bond between two like atoms of a non-metal or metalloid to those atoms.", "The remaining notes are on the crystal's structure and ground state.", "In our tests on five chlorides and bromides, the gap in r²SCAN with a U was up to 1.5 eV too narrow. We have tested no fluoride, whose gap may be several eV too narrow.", "r²SCAN+U can choose the wrong magnetic order, or give one to a crystal that really has none."], "caution": "The crystal's structure or ground state is in some doubt; see the notes after the results.", "structure": {"cell": {"a": 5.343, "c": 10.37}, "sites": [["Sr", "2b", 0, 0, 0], ["Zn", "2c", "1/3", "2/3", 0.25], ["Co", "2d", "2/3", "1/3", 0.25], ["F", "12i", -0.0018, 0.3602, 0.6434]], "relaxed_in": "r²SCAN+U (U = 2.3 eV on Co)", "starting_structure": "a calculated one from the Alexandria database"}, "values": {"mean_charges_e": {"Sr": 1.75, "Zn": 1.51, "Co": 1.54, "F": -0.8}, "mean_basin_volumes_Å3": {"Sr": 17.6, "Zn": 8.5, "Co": 9.2, "F": 15.4}}, "ground_state": {"method": "r²SCAN+U", "program": "our DFT code", "energy_above_hull_meV_per_atom": 21, "magnetic_order": "ferromagnetic", "kind_of_order_is_decided_in_this_method": false}, "notes_on_the_results": {"notes": ["The remaining notes are on the crystal's structure and ground state.", "The magnetic order is undecided, since the lowest states are too close to rank with confidence."]}, "run_times": {"this_property": ["Our DFT code, r²SCAN+U single point with Bader charges (18 atoms, 196 k-points, spin-polarised): 20 s on 16 vCPUs (AMD EPYC)."]}}